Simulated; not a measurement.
{"formula": "Fr3KTe2", "space_group": "P-4m2", "property": "refractive index and optical absorption", "method": {"name": "r²SCAN+rVV10 by independent particles, moved to HSE06's gap, without excitons, local fields, phonons or spin–orbit coupling", "program": "dft", "known_error": "In our tests on 54 crystals with direct gaps over 1.2 eV, it missed the refractive index measured below the gap by 3% on average, while Abbe numbers were about a quarter too high, and absorption near the edge was often only half the measured."}, "notes": ["If p, d or f levels of Te form a band edge, spin–orbit coupling mixes them, which can brighten a weak or forbidden transition, though not one that parity forbids.", "The onsets share the error of HSE06's gap. In our tests on 150 semiconductors to which it gave 1 to 4 eV, HSE06 missed the measured gap by 0.3 eV on average, and was up to about 1 eV too narrow in ionic ones.", "The remaining notes are on the crystal's structure and ground state.", "Nearly all the compounds of Fr from which the hull is built are copies of like elements' compounds, so a missing competing phase is likelier than usual.", "The gap in r²SCAN+rVV10 is typically 20 to 30% too narrow, by our tests."], "caution": "Some of these results are doubtful; see the notes after them.", "structure": {"cell": {"a": 6.248, "c": 8.819}, "sites": [["Fr", "1a", 0, 0, 0], ["Fr", "1b", 0.5, 0.5, 0], ["Fr", "1c", 0.5, 0.5, 0.5], ["K", "1d", 0, 0, 0.5], ["Te", "2g", 0, 0.5, 0.2626]], "relaxed_in": "r²SCAN+rVV10", "starting_structure": "a guess, made by putting other elements into another crystal's structure, with its cell estimated from like compounds, by learned potentials and a fit to DFT's volumes"}, "values": {"refractive_index_at_long_wavelengths": 1.96, "electronic_permittivity": 3.85, "refractive_index_at_589_nm": 2.11, "birefringence_at_long_wavelengths": 0.002, "birefringence_at_589_nm": 0.004, "abbe_number": null, "onset_of_direct_absorption_at_1_per_μm_eV": 2.69, "onset_above_band_gap_eV": 0.6, "onset_of_direct_absorption_at_10_per_μm_eV": 3.32, "direct_absorption_at_589_nm_per_μm": 0, "efficiency_of_an_ideal_solar_cell_0.5_μm_thick_by_direct_absorption_percent": 7.0}, "ground_state": {"method": "r²SCAN+rVV10", "program": "dft", "energy_above_hull_meV_per_atom": 70, "magnetic_order": "none"}, "notes_on_the_results": {"notes": ["Every transition is moved up by 0.49 eV, which makes the least direct gap 2.23 eV, as in HSE06. The band gap in HSE06 is 2.09 eV, and without phonons nothing is absorbed between the two.", "The transition across r²SCAN+rVV10's least direct gap, at Γ, is weak: its Kane energy 2|p|²/m is 0.03 eV, as a mean over polarisations (0.05 across c and 0.00 along c). That is summed over the 2 transitions within about 0.03 eV of the lowest. The first transition at that point whose mean Kane energy is 1 eV or more lies 0.46 eV higher.", "Direct absorption that is under 1 per μm, but can still matter in a thick piece, begins at the least direct gap of 2.23 eV.", "The polarisations' onsets lie close together: their spread, from where one reaches 1 per μm to where all do, is 0.01 eV.", "Up to 9 eV, the mean ε₂, smoothed by 0.1 eV, has peaks of 4.6 at 3.9 eV, 6.1 at 4.9 eV and 3.6 at 7.4 eV.", "The mean index rises by 0.1747 from 656 to 486 nm, for an Abbe number of 6.4, which doesn't count, since the crystal absorbs at or near those wavelengths.", "Sunlight (AM1.5G) offers 12.7 mA/cm² above the band gap of 2.09 eV, of which a film 500 nm thick on a mirror, with no reflection at its front, absorbs 4.4 by direct transitions. With only the radiative loss of a perfect absorber with that gap, a film's efficiency would be 7.0%.", "Spin–orbit coupling, which is left out, narrows the least direct gap by 0.12 eV, and may move the onsets by as much."]}, "run_times": {"this_property": ["HSE06 single point (6 atoms, 32 k-points): 18 s on 16 vCPUs (Intel Xeon).", "r²SCAN+rVV10 single point with independent-particle optics, 2 runs (6 atoms, 64 k-points): 43 s (1 k-point for the optics, 17 empty bands) and 5.5 min (56 empty bands, k·p interpolation between the k-points) on 4 vCPUs (Intel Xeon).", "Together these used 30 vCPU-minutes."]}}